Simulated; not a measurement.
{"formula": "Rb2Li2PbO4", "space_group": "C2/m", "property": "refractive index and optical absorption", "method": {"name": "r²SCAN by independent particles, moved to HSE06's gap, without excitons, local fields, phonons or spin–orbit coupling", "program": "dft", "known_error": "In our tests on 54 crystals with direct gaps over 1.2 eV, it missed the refractive index measured below the gap by 3% on average, while Abbe numbers were about a quarter too high, and absorption near the edge was often only half the measured."}, "notes": ["If p, d or f levels of Pb form a band edge, spin–orbit coupling mixes them, which can brighten a weak or forbidden transition, though not one that parity forbids, and can shrink the spread between polarisations.", "The onsets share the error of HSE06's gap. In our tests on 150 semiconductors to which it gave 1 to 4 eV, HSE06 missed the measured gap by 0.3 eV on average, and was up to about 1 eV too narrow in ionic ones.", "The remaining notes are on the crystal's structure and ground state.", "The gap in r²SCAN is typically 20 to 30% too narrow, by our tests."], "values": {"refractive_index_at_long_wavelengths": 1.92, "electronic_permittivity": 3.69, "refractive_index_at_589_nm": 1.99, "refractive_index_at_589_nm_by_polarisation": {"nearly perpendicular to the ab plane": 1.93, "along b": 2.0, "at 7° from a": 2.04}, "birefringence_at_long_wavelengths": 0.092, "birefringence_at_589_nm": 0.107, "abbe_number": 16, "onset_of_direct_absorption_at_1_per_μm_eV": 3.27, "onset_above_band_gap_eV": 0.28, "onset_of_direct_absorption_at_10_per_μm_eV": 3.72, "direct_absorption_at_589_nm_per_μm": 0, "efficiency_of_an_ideal_solar_cell_0.5_μm_thick_by_direct_absorption_percent": 2.3}, "structure": {"cell": {"a": 12.331, "b": 3.43, "c": 6.505, "beta": 109.21}, "sites": [["Rb", "4i", 0.1401, 0, 0.5613], ["Li", "4i", 0.3185, 0, 0.0113], ["Pb", "2a", 0, 0, 0], ["O", "4i", 0.1871, 0, 0.1289], ["O", "4i", 0.4796, 0, 0.2124]], "relaxed_in": "r²SCAN", "starting_structure": "a calculated one from the Alexandria database"}, "ground_state": {"method": "r²SCAN", "program": "dft", "energy_above_hull_meV_per_atom": 0, "magnetic_order": "none"}, "notes_on_the_results": {"notes": ["Every transition is moved up by 0.87 eV, which makes the least direct gap 3.13 eV, as in HSE06. The band gap in HSE06 is 2.99 eV, and without phonons nothing is absorbed between the two.", "The transition across r²SCAN's least direct gap, at Γ, is forbidden or nearly so: its Kane energy 2|p|²/m is under 0.01 eV. The first transition at that point whose mean Kane energy is 1 eV or more lies 0.14 eV higher.", "Some polarisation reaches 1 per μm at 3.24 eV, and at 3.41 eV all of them do, a spread of 0.17 eV. The first polarisation lies along b and the last nearly perpendicular to the bc plane, 90° apart.", "Up to 10 eV, the mean ε₂, smoothed by 0.1 eV, has peaks of 2.2 at 4.3 eV, 4.8 at 6.7 eV, 3.6 at 7.6 eV and 3.1 at 9.1 eV.", "Sunlight (AM1.5G) offers 1.9 mA/cm² above the band gap of 2.99 eV, of which a film 500 nm thick on a mirror, with no reflection at its front, absorbs 0.9 by direct transitions. With only the radiative loss of a perfect absorber with that gap, a film's efficiency would be 2.3%."]}, "run_times": {"this_property": ["HSE06 single point with band energies (9 atoms, 80 k-points, bands at 5 k-points): 22 s on 16 vCPUs (Intel Xeon).", "r²SCAN single point with independent-particle optics (9 atoms, 128 k-points, 60 bands, k·p interpolation between the k-points): 36 s on 4 vCPUs (Intel Xeon).", "r²SCAN single point with independent-particle optics (9 atoms, 128 k-points, 1 k-point for the optics, 14 empty bands): 15 s on 4 vCPUs (Intel Xeon).", "Together these used 9.3 vCPU-minutes."]}}